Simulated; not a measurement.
{"formula": "Lu2Ge2O7", "space_group": "P-1", "property": "refractive index and optical absorption", "method": {"name": "r²SCAN by independent particles, moved to HSE06's gap, without excitons, local fields, phonons or spin–orbit coupling", "program": "dft", "known_error": "In our tests on 54 crystals with direct gaps over 1.2 eV, it missed the refractive index measured below the gap by 3% on average, while Abbe numbers were about a quarter too high, and absorption near the edge was often only half the measured."}, "notes": ["r²SCAN puts lutetium's filled 4f level too high, so it may form the valence top here or mix into it, where a real crystal's doesn't.", "The remaining notes are on the crystal's structure and ground state.", "The gap in r²SCAN is typically 20 to 30% too narrow, by our tests."], "structure": {"cell": {"a": 6.777, "b": 6.727, "c": 11.881, "alpha": 94.25, "beta": 95.23, "gamma": 93.21}, "sites": [["Lu", "2i", 0.0313, 0.3315, 0.116], ["Lu", "2i", 0.0834, 0.0819, 0.3701], ["Lu", "2i", 0.311, 0.8262, 0.1277], ["Lu", "2i", 0.3604, 0.2603, 0.6264], ["Ge", "2i", 0.1548, 0.6132, 0.3892], ["Ge", "2i", 0.1717, 0.1495, 0.8888], ["Ge", "2i", 0.4177, 0.7628, 0.6249], ["Ge", "2i", 0.491, 0.6721, 0.85], ["O", "2i", 0.0028, 0.3382, 0.9144], ["O", "2i", -0.0006, 0.0266, 0.1905], ["O", "2i", 0.0323, 0.2278, 0.5727], ["O", "2i", 0.0715, 0.3922, 0.3088], ["O", "2i", 0.2416, 0.94, 0.618], ["O", "2i", 0.2321, 0.0958, 0.0286], ["O", "2i", 0.3014, 0.7791, 0.3173], ["O", "2i", 0.3026, 0.7272, 0.9341], ["O", "2i", 0.3041, 0.5646, 0.511], ["O", "2i", 0.3243, 0.4838, 0.1146], ["O", "2i", 0.3715, 0.2186, 0.8181], ["O", "2i", 0.3724, 0.5606, 0.715], ["O", "2i", 0.3794, 0.1725, 0.4492], ["O", "2i", 0.4267, 0.1287, 0.2302]], "relaxed_in": "r²SCAN", "starting_structure": "a calculated one from the Open Quantum Materials Database"}, "values": {"refractive_index_at_long_wavelengths": 1.87, "electronic_permittivity": 3.5, "refractive_index_at_589_nm": 1.9, "refractive_index_at_589_nm_by_polarisation": {"at 34° from b": 1.88, "at 40° from c": 1.89, "at 46° from a": 1.91}, "birefringence_at_long_wavelengths": 0.026, "birefringence_at_589_nm": 0.026, "abbe_number": 53, "onset_of_direct_absorption_at_1_per_μm_eV": 5.63, "onset_above_band_gap_eV": 0.17, "onset_of_direct_absorption_at_10_per_μm_eV": 6.52, "direct_absorption_at_589_nm_per_μm": 0, "efficiency_of_an_ideal_solar_cell_0.5_μm_thick_by_direct_absorption_percent": 0.0}, "ground_state": {"method": "r²SCAN", "program": "dft", "energy_above_hull_meV_per_atom": 52, "magnetic_order": "none"}, "notes_on_the_results": {"notes": ["Every transition is moved up by 1.16 eV, which makes the least direct gap 5.55 eV, as in HSE06. The band gap in HSE06 is 5.46 eV, and without phonons nothing is absorbed between the two.", "The transition across r²SCAN's least direct gap, at Γ, is allowed: its Kane energy 2|p|²/m is 1.87 eV, as a mean over polarisations. That is summed over the 2 transitions within about 0.03 eV of the lowest. Another strong transition lies only 0.12 eV higher, and isn't counted.", "Some polarisation reaches 1 per μm at 5.56 eV, and at 5.87 eV all of them do, a spread of 0.30 eV. The first polarisation lies at 40° from b and the last at 16° from a, 87° apart.", "Up to 13 eV, the mean ε₂, smoothed by 0.1 eV, has peaks of 4.5 at 9.4 eV and 4.4 at 11.7 eV.", "The onsets share the error of HSE06's gap. In our tests on crystals other than halides to which it gave 4 to 6 eV, HSE06 missed 14 measured band gaps by 0.4 eV on average, nearly always too narrow, and 28 edges of absorption by as much, either way.", "The remaining notes are on the crystal's structure and ground state.", "The crystal lies 52 meV per atom above another structure of this formula, one built by analogy with a form of Ho₂Ge₂O₇, in space group Fd-3m.", "Another structure of this formula, a measured one (COD 1563634) in space group P4_12_12, lies 34 meV per atom below the crystal."]}, "run_times": {"this_property": ["HSE06 single point with band energies (44 atoms, 12 k-points, bands at 8 k-points): 1.8 min on 16 vCPUs (Intel Xeon).", "r²SCAN single point with independent-particle optics (44 atoms, 36 k-points, 18-point k-mesh for the optics, 400 bands, k·p interpolation between the k-points): 1.8 min on 16 vCPUs (Intel Xeon).", "r²SCAN single point with independent-particle optics (44 atoms, 36 k-points, 1 k-point for the optics, 112 empty bands): 50 s on 16 vCPUs (Intel Xeon).", "Together these used 70 vCPU-minutes."]}}